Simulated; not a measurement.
{"formula": "La6Os2PtBr3", "space_group": "C2/m", "property": "plasma frequency and Fermi velocity", "method": {"name": "r²SCAN+rVV10", "program": "The DFT code and BoltzTraP2 26.3.1", "known_error": "In our tests on 28 metals, its plasma frequencies missed the measured ones by 13% in the median and were mostly too high, most of all in the magnets Fe and FeSn, at 1.7 and 2.6 times the measured."}, "notes": ["BoltzTraP2 interpolated the bands from 1288 irreducible k-points. The sums over the Fermi surface are at 300 K, without spin–orbit coupling. The plasma frequency is Drude's, unscreened. All electrons are taken to have one mean free path λ, which isn't calculated. Correlations that make electrons heavier are left out."], "values": {"plasma_frequency_eV": 2.51, "rms_fermi_velocity_1e5_m_per_s": 4.13, "resistivity_times_mean_free_path_1e-16_ohm_m2": 34.8, "lowest_plasma_frequency_eV": 0.84, "highest_plasma_frequency_eV": 3.02, "resistivity_times_mean_free_path_along_best_axis_1e-16_ohm_m2": 24.3, "resistivity_times_mean_free_path_along_worst_axis_1e-16_ohm_m2": 262}, "structure": {"cell": {"a": 7.234, "b": 12.536, "c": 8.165, "beta": 107.23}, "sites": [["La", "4i", 0.2795, 0, 0.8014], ["La", "8j", 0.239, 0.1728, 0.1985], ["Os", "4g", 0, 0.3334, 0], ["Pt", "2a", 0, 0, 0], ["Br", "2d", 0, 0.5, 0.5], ["Br", "4h", 0, 0.1672, 0.5]], "relaxed_in": "r²SCAN+rVV10", "starting_structure": "a calculated one from the Alexandria database"}, "ground_state": {"method": "r²SCAN+rVV10", "program": "dft", "energy_above_hull_meV_per_atom": 0, "magnetic_order": "none"}, "notes_on_the_results": {"notes": ["The plasma frequency is 3.02 eV along a, 3.01 along b and 0.84 normal to the ab plane, with a root mean square of 2.51. On their own k-mesh, these sums have 0.42 states per eV and atom at the Fermi level.", "The resistivity times λ is 24.3 × 10⁻¹⁶ Ω m² along a, 24.3 along b and 262 normal to the ab plane, with a harmonic mean of 34.8."]}, "run_times": {"this_property": ["r²SCAN+rVV10 single point with band energies, 7 runs (12 atoms, 180 k-points): from 11 s (bands at 72 k-points) to 2.5 min (bands at 1,288 k-points) on 16 vCPUs, summing to 5.7 min.", "BoltzTraP2, band interpolation and Boltzmann transport, 4 runs (12 atoms, 5 bands): from 4 s (72 irreducible k-points) to 8 s (1,288 irreducible k-points) on 4 vCPUs, summing to 24 s.", "Together these used 93 vCPU-minutes."]}}